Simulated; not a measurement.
{"formula": "NbTe4", "space_group": "P4/mcc", "property": "orbital make-up of the electronic states", "method": {"name": "r²SCAN+rVV10, with Löwdin's projections of the states", "program": "our DFT code", "known_error": "In our tests on 61 crystals, our DFT code and VASP agreed within 0.05 eV on a centre and 1 point on a share nine times in ten, but another choice of orbitals often changes a share by 10 to 60% of itself, and typically moves a centre by 0.1 eV, or by 0.3 for an early metal's d and 0.7 for a metal's p."}, "notes": ["Our DFT code projects the states on free atoms' orbitals, made orthogonal by Löwdin's method, and our own script averages over energy, so counts and shares are approximate.", "A shell's centre is the mean energy of the middle 80% of its filled states, over all its element's atoms, and its marks are the means around their 10% and 90% points. Its count includes its share of the bonds, so a formally empty shell has one too.", "Energies are from the Fermi level, and states are counted down to −17 eV. A shell may have gaps between its marks, so its centre is a mean and needn't be a level. Weight in a distant band can pull a mark far out, and the centre too.", "Densities of states are of both spins, and are converged to about 5%, except beside narrow peaks and in dips. Those at the Fermi level are averaged over about 0.1 eV, so beside a steep edge they take in its tail.", "The rest of the states lies in shells that aren't named, such as most elements' outer s, or in no orbital, as between the atoms. Most metals' empty p shells aren't projected on, so their neighbours' counts and shares take in part of that weight.", "These states are calculated without spin–orbit coupling, which would split Te 5p.", "The remaining notes are on the crystal's structure and ground state.", "A real form can lie above another if it is made at high pressure or temperature. DFT can also misrank two forms, as r²SCAN puts rutile above anatase, and hcp Co above bcc."], "values": {"filled_shells": {"Nb 4d": {"electrons_per_atom": 4.3, "centre_eV": -2.96, "lower_mark_eV": null, "upper_mark_eV": -1.0}, "Te 5s": {"electrons_per_atom": 1.9, "centre_eV": -11.7, "lower_mark_eV": -13.3, "upper_mark_eV": -7.3}, "Te 5p": {"electrons_per_atom": 4.1, "centre_eV": -3.42, "lower_mark_eV": -6.2, "upper_mark_eV": -1.3}}, "states_at_the_fermi_level_per_eV_per_atom": 0.29, "mean_states_per_eV_per_atom_in_ranges_from_the_fermi_level": {"−1.5 to 0 eV": 0.37, "−0.3 to 0 eV": 0.27, "0 to 0.3 eV": 0.35, "0 to 1.5 eV": 0.57}, "shares_at_the_fermi_level_percent": {"Te 5p": 59, "Nb 4d": 35, "Te 5s": 3, "the rest": 3}, "states_at_the_fermi_level_per_eV_per_atom_of_its_element": {"Nb 4d": 0.51, "Te 5s": 0.012, "Te 5p": 0.21}}, "structure": {"cell": {"a": 6.538, "c": 6.884}, "sites": [["Nb", "2a", 0, 0, 0.25], ["Te", "8m", 0.1425, 0.3258, 0]], "relaxed_in": "r²SCAN+rVV10", "starting_structure": "a calculated one from the Materials Project"}, "ground_state": {"method": "r²SCAN+rVV10", "program": "our DFT code", "energy_above_hull_meV_per_atom": 18, "magnetic_order": "none"}, "notes_on_the_results": {"notes": ["Part of Nb 4d lies far down, among the s bands, which pull its lower mark down to −7.8 eV, so that isn't given as a value.", "Within 1.5 eV of the Fermi level the density of states, per eV and atom and averaged over about 0.1 eV, is highest (1.07) at +1.40 eV. Within 1.5 eV of the Fermi level it is lowest (0.22) at −0.75 eV.", "The remaining notes are on the crystal's structure and ground state.", "The crystal lies 18 meV per atom above another structure of this formula, one from the Materials Project in space group P4/ncc."]}, "run_times": {"this_property": ["Our DFT code, r²SCAN+rVV10 single point with density of states (10 atoms, 180 k-points, 10×10×10 k-mesh for the density of states): 17 s on 16 vCPUs (AMD EPYC)."]}}